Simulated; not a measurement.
{"formula": "Cs2CO3", "space_group": "Pnma", "property": "Seebeck coefficient against doping and temperature", "of": {"carriers": "electrons"}, "method": {"name": "Boltzmann equation at a constant relaxation time, on HSE06's bands with spin–orbit coupling, as our own script fitted them to its levels and r²SCAN's", "program": "The DFT code and BoltzTraP2 26.3.1", "known_error": "In our only tests with gaps over 1 eV in r²SCAN, on three oxides and TiCoSb, whose gaps reach 2.2 eV, it fell short of all 14 measured coefficients, typically by a third. Our checks add no k-points between the lines that a note describes, so a value can occasionally be off by several times what they show, above all where many bands cross near an edge, as in a supercell."}, "notes": ["Each mass is that of one parabolic band with as many electrons and the same conductivity or Seebeck coefficient.", "The values without an axis are for grains of all orientations side by side.", "While one sign of carrier conducts, the coefficient depends on how the relaxation time changes with energy, and not on its length. The second set of values has scattering in proportion to the density of states, which in doped crystals missed measurements by more, nearly always falling short, and sometimes had the wrong sign.", "The highest power factor is sought among the dopings of 10¹⁷ to 10²¹ per cm³ that give the coefficient the carriers' own sign, and leave the Fermi level within 0.5 eV of the gap.", "Doping only moves the Fermi level in the static crystal's bands, which is crude at 10²¹ per cm³. Phonon drag and polarons are left out, and whether the crystal can be so doped or so heated isn't calculated.", "The remaining notes are on the crystal's structure and ground state.", "The gap in r²SCAN is typically 20 to 30% too narrow, by our tests."], "caution": "Some of these results are doubtful; see the notes after them.", "structure": {"cell": {"a": 8.045, "b": 6.225, "c": 10.48}, "sites": [["Cs", "4c", 0.0167, 0.25, 0.2172], ["Cs", "4c", 0.1707, 0.25, 0.5846], ["C", "4c", 0.269, 0.25, 0.9182], ["O", "4c", 0.3109, 0.25, 0.0377], ["O", "8d", 0.2496, 0.5698, 0.3586]], "relaxed_in": "r²SCAN", "starting_structure": "a calculated one from the Materials Cloud three-dimensional crystals database, as copied in the data set Massive Atomic Diversity"}, "values": {"net_doping_per_cm3": [1e+18, 1e+19, 1e+20, 1e+21], "seebeck_coefficient_microvolt_per_K": {"300 K": [-420, -228, -77, null], "600 K": [-510, -314, -137, null], "900 K": [-564, -367, -181, null]}, "seebeck_coefficient_with_scattering_by_density_of_states_microvolt_per_K": {"300 K": [-374, -186, -50, null], "600 K": [-462, -267, -97, null], "900 K": [-512, -316, -134, null]}, "seebeck_coefficient_by_axis_microvolt_per_K": {"a": {"300 K": [-420, -228, -78, null], "600 K": [-512, -316, -138, null], "900 K": [-567, -370, -184, null]}, "b": {"300 K": [-420, -228, -77, null], "600 K": [-511, -315, -137, null], "900 K": [-565, -368, -182, null]}, "c": {"300 K": [-418, -226, -75, null], "600 K": [-507, -311, -133, null], "900 K": [-559, -362, -175, null]}}, "conductivity_over_relaxation_time_1e18_per_ohm_m_s": {"300 K": [0.049, 0.49, 4.7, null], "600 K": [0.048, 0.47, 4.6, null], "900 K": [0.046, 0.46, 4.4, null]}, "conductivity_over_relaxation_time_by_axis_1e18_per_ohm_m_s": {"a": {"300 K": [0.058, 0.58, 5.6, null], "600 K": [0.056, 0.56, 5.5, null], "900 K": [0.055, 0.55, 5.4, null]}, "b": {"300 K": [0.046, 0.46, 4.4, null], "600 K": [0.045, 0.45, 4.3, null], "900 K": [0.043, 0.43, 4.2, null]}, "c": {"300 K": [0.044, 0.44, 4.1, null], "600 K": [0.042, 0.42, 4.0, null], "900 K": [0.04, 0.39, 3.8, null]}}, "fermi_level_above_the_conduction_band_bottom_eV": {"300 K": [-0.06, 0.01, 0.13, null], "600 K": [-0.18, -0.05, 0.11, null], "900 K": [-0.32, -0.13, 0.08, null]}, "conductivity_mass_in_electron_masses": {"300 K": [0.57, 0.57, 0.6, null], "600 K": [0.59, 0.59, 0.61, null], "900 K": [0.61, 0.62, 0.63, null]}, "seebeck_mass_in_electron_masses": {"300 K": [0.56, 0.56, 0.57, null], "600 K": [0.57, 0.57, 0.58, null], "900 K": [0.58, 0.58, 0.58, null]}, "highest_power_factor_over_relaxation_time_1e10_W_per_m_K2_s": {"300 K": 3.1, "600 K": 8.6, "900 K": 15}, "doping_at_that_power_factor_per_cm3": {"300 K": 4e+19, "600 K": 1e+20, "900 K": 2e+20}, "seebeck_coefficient_at_that_power_factor_microvolt_per_K": {"300 K": -130, "600 K": -134, "900 K": -138}, "gap_of_these_bands_eV": 4.78}, "ground_state": {"method": "r²SCAN", "program": "dft", "energy_above_hull_meV_per_atom": 0, "magnetic_order": "none"}, "notes_on_the_results": {"notes": ["The bands are r²SCAN's, corrected by a fit to HSE06's own levels at 35 k-points. Near the edges the fit misses a point that is left out of it by about 1 meV, on average.", "The bands have a gap of 4.78 eV, against a gap of 3.69 eV in r²SCAN with spin–orbit coupling.", "Within 0.3 eV of their bottom, the conduction bands have minima at Γ (one valley).", "The sums count the calculated bands' states within 1.2 eV of the band edges, with BoltzTraP2's limit on the Fermi function's argument (fd._FD_XMAX) set to 60. For the second set, our script finds the mean squared velocity at each energy in bins of 0.005 meV, on up to eight randomly shifted k-meshes.", "BoltzTraP2 interpolated the bands from 191 k-points that symmetry leaves distinct, and misses further points near the edges by about 1 meV. The crystal's lattice planes lie up to 10.5 Å apart, so each k-point near a band edge was put on a line of 12 across the zone, at right angles to those planes. As a check, the sums were repeated with lines of half as many, and with a Fourier series that is smoother from one line to the next, each time with other random shifts. That changes the given tables of Seebeck coefficients and conductivities by 4% or less, with a coefficient's size taken as at least 86 μV/K and at most 500.", "A null Seebeck coefficient at one doping is where the Fermi level would lie over 0.5 eV beyond the gap, which wasn't calculated."]}, "run_times": {"this_property": ["r²SCAN+SOC single point with band energies, 4 runs (24 atoms, 24 k-points): from 31 s (bands at 5 k-points) to 59 s (bands at 51 k-points) on 16 vCPUs (Intel Xeon), summing to 3.1 min.", "Gaussian-process model of a hybrid's correction to the bands, 3 runs: 1 to 2 s each on 4 vCPUs (AMD EPYC), summing to 4 s.", "HSE06+SOC single point with band energies, 3 runs (24 atoms, 8 k-points, light settings): from 3.2 min (bands at 9 k-points) to 4.5 min (bands at 12 k-points) on 32 vCPUs (Intel Xeon), summing to 11 min.", "r²SCAN+SOC single point with band energies, 2 runs (24 atoms, 24 k-points): 91 s (bands at 61 k-points) and 2.1 min (bands at 62 k-points) on 16 vCPUs (Intel Xeon).", "BoltzTraP2, band interpolation and Boltzmann transport, 3 runs (24 atoms, 8 bands): from 11 s (139 irreducible k-points) to 16 s (191 irreducible k-points) on 4 vCPUs (AMD EPYC), summing to 41 s.", "BoltzTraP2, band interpolation and search for valleys (24 atoms, 8 bands, 74 irreducible k-points): 3 s on 4 vCPUs (AMD EPYC).", "Together these used 7.7 vCPU-hours."]}}